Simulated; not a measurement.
{"formula": "Hf5RuZn4", "space_group": "P4/mmm", "property": "relaxed structure and formation energy", "method": {"name": "r²SCAN", "program": "dft", "known_error": "On alloys and other crystals with few anions or none in our tests, it missed measured formation enthalpies by 0.05 eV per atom and volumes by 1.5% on average. Its competing phases and elements may have used any of our builds. Put on one zero, their energies agreed within 0.13 meV per atom in nine of ten, but about one magnetic run in fifty ended in another state."}, "notes": ["A learned potential took the relaxation's first steps, and DFT finished it. No distortion of lower symmetry was looked for, except any that an order of spins or orbitals brings, so the crystal may be unstable against one.", "The values with spin–orbit coupling rest on a further run, with no atom moved. All the others leave it out.", "The hull is built from a list of measured and predicted phases of these elements, in the same method. Most of those were relaxed by a learned potential and then loosely by DFT, which in a few left the potential's cell as it was.", "In our tests the cohesive energies of 22 transition metals missed by 0.4 eV per atom on average, and a compound carries its elements' errors in proportion.", "The states at the Fermi level are averaged over about 0.1 eV.", "A label such as Hf1 counts that element's sites, in the structure's order.", "The formation energy is relative to hcp Hf, hcp Ru and hcp Zn.", "Our list of phases has no other structure of this formula, so none was compared."], "structure": {"cell": {"a": 3.262, "c": 16.421}, "sites": [["Hf", "1a", 0, 0, 0], ["Hf", "2g", 0, 0, 0.2007], ["Hf", "2g", 0, 0, 0.4027], ["Ru", "1d", 0.5, 0.5, 0.5], ["Zn", "2h", 0.5, 0.5, 0.1002], ["Zn", "2h", 0.5, 0.5, 0.3005]], "relaxed_in": "r²SCAN", "before_relaxation": {"source": "a calculated one from the Alexandria database", "space_group": "P4/mmm", "cell": {"a": 3.289, "c": 16.484}, "sites": [["Hf", "1a", 0, 0, 0], ["Hf", "2g", 0, 0, 0.201], ["Hf", "2g", 0, 0, 0.4036], ["Ru", "1d", 0.5, 0.5, 0.5], ["Zn", "2h", 0.5, 0.5, 0.1002], ["Zn", "2h", 0.5, 0.5, 0.3007]]}}, "values": {"formation_energy_eV_per_atom": -0.349, "energy_above_hull_meV_per_atom": 20, "cohesive_energy_eV_per_atom": 4.75, "band_gap_eV": 0.0, "states_at_fermi_level_per_eV_per_atom": 0.28, "unenhanced_sommerfeld_coefficient_mJ_per_K2_per_mol_of_atoms": 0.67, "density_g_per_cm3": 11.93, "volume_Å3_per_atom": 17.47, "magnetic_order": "none", "formation_energy_with_spin_orbit_eV_per_atom": -0.353, "band_gap_with_spin_orbit_eV": 0.0, "states_at_fermi_level_with_spin_orbit_per_eV_per_atom": 0.27, "dimensions_of_bonding": 3, "is_polar": false, "nearest_neighbours_Å": {"Hf–Ru": 2.81, "Hf–Zn": 2.83}, "neighbours": {"Hf1": "8 Zn at 2.83 Å and 6 Hf (4 at 3.26 and 2 at 3.30 Å)", "Hf2": "8 Zn (4 at 2.83 and 4 at 2.84 Å) and 6 Hf (4 at 3.26, 1 at 3.30 and 1 at 3.32 Å)", "Hf3": "4 Ru at 2.81 Å, 4 Zn at 2.85 Å and 6 Hf (1 at 3.20, 4 at 3.26 and 1 at 3.32 Å)", "Ru": "8 Hf at 2.81 Å, 4 Ru at 3.26 Å and 2 Zn at 3.28 Å", "Zn1": "8 Hf (4 at 2.83 and 4 at 2.84 Å) and 6 Zn (4 at 3.26 and 2 at 3.29 Å)", "Zn2": "8 Hf (4 at 2.83 and 4 at 2.85 Å), 5 Zn (4 at 3.26 and 1 at 3.29 Å) and 1 Ru at 3.28 Å"}, "lowest_mixture_of_other_formulas": [{"formula": "Hf6Zn7", "space_group": "R-3m", "share_of_atoms": 0.65, "formation_energy_eV_per_atom": -0.256, "structure_is_from": "OQMD"}, {"formula": "HfRu", "space_group": "Pm-3m", "share_of_atoms": 0.2, "formation_energy_eV_per_atom": -0.864, "structure_is_from": "the Materials Project"}, {"formula": "Hf2Zn", "space_group": "I4/mmm", "share_of_atoms": 0.15, "formation_energy_eV_per_atom": -0.202, "structure_is_from": "the Materials Project"}], "energy_above_that_mixture_meV_per_atom": 20}, "notes_on_the_results": {"notes": ["No lower state came from starting with parallel spins.", "It has no gap, as the valence and conduction bands overlap, by at least 0.59 eV.", "With spin–orbit coupling it has no gap, as the valence and conduction bands overlap by at least 0.39 eV. Without it there is none, as they overlap by at least 0.59 eV. The two overlaps come from different k-points, so a change in them needn't all be the coupling's."]}, "run_times": {"relaxation_and_ground_state": ["The learned potential PET-MAD, first guess at the structure, which DFT may not use (10 atoms): 20 s on 4 vCPUs (AMD EPYC).", "r²SCAN single point, 5 runs (10 atoms): from 15 s (256 k-points, light settings) to 32 s (256 k-points, spin-polarised, light settings) on 4 vCPUs (AMD EPYC), summing to 98 s.", "r²SCAN relaxation (10 atoms, 256 k-points, 5 steps): 12 s on 16 vCPUs (AMD EPYC).", "r²SCAN single point with band energies, 2 runs (10 atoms, 288 k-points): 12 s (bands at 141 k-points) and 18 s (bands at 430 k-points) on 16 vCPUs (AMD EPYC).", "r²SCAN single point with band energies, 2 runs (10 atoms, 288 k-points): 16 s (bands at 10 k-points) and 19 s (bands at 17 k-points) on 4 vCPUs (AMD EPYC).", "r²SCAN single point with density of states (10 atoms, 98 k-points, 784-point k-mesh for the density of states): 15 s on 4 vCPUs (AMD EPYC).", "r²SCAN+SOC single point with density of states (10 atoms, 98 k-points, 784-point k-mesh for the density of states): 32 s on 16 vCPUs (AMD EPYC).", "r²SCAN+SOC single point with band energies (10 atoms, 98 k-points, bands at 14 k-points): 15 s on 16 vCPUs (AMD EPYC).", "Together these used 35 vCPU-minutes."]}}